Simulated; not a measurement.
{"formula": "AuGeAs", "space_group": "C2", "property": "elastic stiffness", "method": {"name": "r²SCAN, from the stresses under strains of about 1% with the atoms relaxed, at 0 K", "program": "dft", "known_error": "In our tests of r²SCAN on semiconductors and insulators without moments, the bulk modulus was typically 6% from the measured one (167 crystals), and the shear modulus 4%, mostly too high (57)."}, "notes": ["The constants are the independent ones, in Voigt's notation, with x along a and y in the plane of a and b.", "The first three moduli are a polycrystal's, as Hill's means of Reuss's and Voigt's bounds, and they give the sound speeds and the Debye temperature. The hydrostatic bulk modulus is a single crystal's, in the limit of zero pressure. The minimum conductivity is Cahill's estimate of what vibrations alone would carry in the same solid fully disordered, at high temperature, and isn't the crystal's.", "An elastically stable crystal can still have unstable vibrations.", "The values leave out spin–orbit coupling."], "caution": "Some of these results are doubtful; see the notes after them.", "values": {"bulk_modulus_GPa": 76.0, "shear_modulus_GPa": 38.7, "young_modulus_GPa": 99.2, "poisson_ratio": 0.28, "elastically_stable": true, "elastic_constants_GPa": {"C11": 79.7, "C12": 52.4, "C13": 67.8, "C22": 208, "C23": 64.7, "C33": 152, "C44": 64.3, "C55": 61.6, "C66": 22.3, "C15": -26.6, "C25": -4.9, "C35": -49.7, "C46": -11.8}, "density_g_per_cm3": 8.76, "hydrostatic_bulk_modulus_GPa": 62.1, "bulk_modulus_bounds_GPa": [62.1, 89.9], "shear_modulus_bounds_GPa": [30.8, 46.6], "universal_anisotropy_index": 3.0, "bulk_over_shear_modulus": 1.96, "young_moduli_along_x_y_z_GPa": [45.4, 161, 75.9], "linear_compressibilities_along_x_y_z_per_TPa": [11.4, 0.97, 3.69], "longitudinal_sound_speed_km_per_s": 3.82, "transverse_sound_speed_km_per_s": 2.1, "mean_sound_speed_km_per_s": 2.34, "debye_temperature_K": 250, "minimum_lattice_thermal_conductivity_W_per_m_K": 0.57}, "structure": {"cell": {"a": 7.51, "b": 6.267, "c": 6.338, "beta": 118.85}, "sites": [["Au", "4c", 0.2486, 0, 0.2468], ["Ge", "4c", 0.1858, 0.3693, 0.0791], ["As", "4c", 0.1853, 0.1255, 0.5851]], "relaxed_in": "r²SCAN", "starting_structure": "a calculated one from the Materials Project"}, "ground_state": {"method": "r²SCAN", "program": "dft", "energy_above_hull_meV_per_atom": 36, "magnetic_order": "none"}, "notes_on_the_results": {"notes": ["The crystal is so anisotropic that its polycrystal's moduli are only a rough guide.", "The remaining notes are on the crystal's structure and ground state.", "The crystal lies 36 meV per atom above another structure of this formula, one from our own calculations in space group Cc.", "In r²SCAN, a gap as narrow as this crystal's is often half the real one, or less."]}, "run_times": {"this_property": ["r²SCAN relaxation in a fixed cell for the elastic constants, 8 runs (6 atoms, 2,156 k-points, 4 steps): 2.5 to 9.3 min each on 16 vCPUs (AMD EPYC), summing to 35 min."]}}